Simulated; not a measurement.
{"formula": "LaYAg", "space_group": "Cmcm", "property": "electric field gradients and quadrupole couplings", "method": {"name": "r²SCAN", "program": "dft", "known_error": "In our tests on 74 crystals, 83 quadrupole couplings of various elements lay typically 10% from the measured ones, and within 25% four times in five, though small ones can be far off."}, "notes": ["The gradients are for atoms at rest. Vzz is the tensor's principal value of largest size. A coupling is the size of eQVzz/h, for the isotope's tabulated quadrupole moment Q (Stone, IAEA, INDC(NDS)-0833, 2021)."], "caution": "Some of these results are doubtful; see the notes after them.", "values": {"sites": {"La": {"Vzz_1e21_V_per_m2": 4.88, "asymmetry": 0.14, "Vzz_axis": "along a", "isotope": "139La", "quadrupole_coupling_size_MHz": 24.3, "highest_NQR_line_MHz": 5.2}, "Y": {"Vzz_1e21_V_per_m2": 6.51, "asymmetry": 0.23}, "Ag": {"Vzz_1e21_V_per_m2": -3.45, "asymmetry": 0.79}}}, "structure": {"cell": {"a": 3.755, "b": 17.093, "c": 5.511}, "sites": [["La", "4c", 0, 0.0768, 0.25], ["Y", "4c", 0, 0.7741, 0.25], ["Ag", "4c", 0, 0.4115, 0.25]], "relaxed_in": "r²SCAN", "starting_structure": "a calculated one from the Alexandria database"}, "ground_state": {"method": "r²SCAN", "program": "dft", "energy_above_hull_meV_per_atom": 53, "magnetic_order": "none"}, "notes_on_the_results": {"notes": ["At Y and Ag, a coarser mesh of k-points may change the gradient by up to a quarter, or by 0.04 × 10²¹ V/m² where it is small."]}, "run_times": {"this_property": ["r²SCAN single point with electric field gradients, 2 runs (6 atoms): 12 s (1,120 k-points) and 18 s (2,304 k-points) on 16 vCPUs (AMD EPYC)."]}}